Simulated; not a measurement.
{"title": "Surface group's replacement, on α-cristobalite SiO₂(101) with 4.9 NH₂ per nm²: HCOOH replaces a surface NH₂ with O₂CH, releasing NH₃", "sort": "surface group's replacement", "process": "Steps of this sort occur in a surface's treatment before or during atomic layer deposition. These molecules and this surface are one of many combinations that were calculated for comparison, and need not be a working process.", "equation": "NH₂* + HCOOH → O₂CH* + NH₃", "notation": "A star marks what is bound to the surface.", "surface": "α-cristobalite SiO₂(101) with 4.9 NH₂ per nm²", "molecules": ["HCOOH, formic acid", "NH₃, ammonia"], "series": [{"series": "on several surfaces: HCOOH replaces a surface NH₂ with O₂CH, releasing NH₃", "what_changes": "the surface", "here": "α-cristobalite SiO₂(101) with 4.9 NH₂ per nm²"}, {"series": "on α-cristobalite SiO₂(101) with 4.9 NH₂ per nm²: HY replaces a surface NH₂ with Y, releasing NH₃", "what_changes": "the molecule HY", "here": "HCOOH"}], "method": {"slab": "The slab was cut from the bulk crystal, with two sheets of tetrahedra. Its lowest layers are held at the bulk's places, and their cut bonds are capped with H. Its top was annealed with the learned potential PET-MAD-S 1.6, and r²SCAN+rVV10 then chose among several forms. The cell has r²SCAN+rVV10's own lattice constants. Its top sheet keeps the crystal's tilts. In r²SCAN+rVV10 another pattern of tilts is lower, by 9 meV for each NH₂. For this record DFT relaxed all but the 40 held atoms of the slab's 120 (Si₃₂N₈H₂₄O₅₆), in a periodic cell of 12.86 by 12.86 Å at 99° (1.63 nm²) that is 25 Å high. Any DFT that went into making the slab beforehand, as for its lattice constants, was done in our DFT code, another plane-wave PAW code.", "dft": "Plane-wave PAW DFT in VASP 6.6.1, with a cutoff of 500 eV, the Γ point alone, Gaussian smearing of 0.01 eV and a dipole correction. Each gas is one molecule in a box, at the same cutoff. The PAW datasets are VASP's C_GW_new, H_GW, N_GW_new, O_GW_new and Si, whose projectors are applied in real space on slabs. Structures were converged on r²SCAN+rVV10's own forces, to 0.03 eV/Å unless a doubt says otherwise, by our optimiser, in which a learned potential only chooses the next point. Each energy is then a single point from a fresh start, with its total moment held at a whole number. Where a closed shell on a slab had orbitals that polarise easily, or a narrow gap, a start with opposed moments was tried too, and a triplet if that won, if the gap was narrow or, in r²SCAN+rVV10, if one atom had filled and empty levels close together. A molecule with a small gap was tried at other total moments. Other methods began from r²SCAN+rVV10's moments, and on a slab kept an open shell's total. The lowest state is given, and that search can miss a lower one. The values in HSE06-D3(BJ), rev-vdW-DF2 and RPBE are such single points on r²SCAN+rVV10's structures, and not those methods' own minima or saddles. RPBE has no dispersion term, so can put a state that dispersion binds, as it does a large adsorbed molecule, far too high. Short launches in RPBE start each run, seed its spins, and print the charges of r²SCAN+rVV10's orbitals, which they then hold still. Their energies and forces, of which VASP can warn, aren't used.", "search": "Paths were searched with the potential PET-MAD (PET-MAD-S 1.6, learned from r²SCAN without spin), with D3(BJ) added. From 4 choices of reacting atoms it relaxed 221 poses with the bonds half made, tried to climb from 32 of them to saddles, and drove the bonds from 20 other starts, and found 32 paths, repeats included. The choices were of these sorts: in place of an NH₂ bonded to one Si, with the molecule's hydrogen going straight to the NH₂; in place of an NH₂ bonded to one Si, with the acid's other oxygen binding. A second learned potential made 147 further searches for saddles and relaxed 200 poses of the adsorbed gas. 10 of the lowest paths were then tried in DFT. The record gives one that runs downhill from the gas if there is one, and otherwise the lowest, preferring those without side reactions. Each saddle has a negative curvature in DFT, and was followed down on both sides. A lower path, or another reaction altogether, may exist. Any barrier between the gas and the path's start wasn't searched for in DFT.", "clusters": "A value “on a cluster” is the slab's in HSE06-D3(BJ), plus the named method's less HSE06-D3(BJ)'s on CH7NO5Si, which is cut from each structure around the reacting atoms, with H on its 3 cut bonds. A gas is its own cluster. Those runs are PySCF's, all-electron and scalar-relativistic (X2C), with density fitting and no counterpoise correction. The functionals are in x2c-TZVPPall with added diffuse functions, and the VV10 and rVV10 terms are evaluated on densities that were converged without them. CCSD(T) is on restricted Hartree–Fock orbitals in x2c-TZVPPall, with a frozen core, and without the empty natural orbitals that MP2 and HSE06 hardly fill. MP2 adds those orbitals and the step to x2c-QZVPPall with diffuse functions, without extrapolating. Whatever the cluster leaves out, such as most of a molecule's binding by dispersion, stays the hybrid's. As a test of the cut, the change from r²SCAN+rVV10 to HSE06-D3(BJ) in the barrier differs by 0.00 eV between cluster and slab, or 0% of that value. In six other cases, ωB97M-V's values on a cluster lay a mean 0.07 eV (6%) from its values on the whole slab in our DFT code, mostly binding more, and 0.19 eV (25%) for one adsorption.", "zero_point_terms": "They are harmonic, from the vibrations of 12 atoms at and around the reacting bonds, with all the others held. Each is for r²SCAN+rVV10's own states, and needn't suit a method whose value is between others. DFT's are from central differences of 0.03 Å, which soften the turning of an X–H, so that a free H₂'s or HF's reads up to about 200i cm⁻¹. "}, "known_errors": ["This sort of step hasn't been checked against measurements. Where 17 of our saddles' energies from the gas were set against experiments, mostly for small molecules on silicon and metals, r²SCAN+rVV10 was off by 0.38 eV on average (70% of their mean size), and too low in 16. On the same structures the error was 0.30 eV (55%) in rev-vdW-DF2, 0.28 eV (51%) in RPBE. These checks, and any counts of repeated searches, are from calculations in our DFT code, another code. On our DFT code's structures for 81 cases, VASP's barriers and energies differed from that code's by a mean 0.016 eV in r²SCAN+rVV10 (1.4% of their mean size), by 0.009 eV or less in HSE06-D3(BJ) and RPBE (under 1%), and by 0.031 eV in rev-vdW-DF2 (3%). In the 38 quickest of 64 cases that were repeated whole, r²SCAN+rVV10's values differed by a median 0.013 eV (1%). But three of those searches ended with another path or site, and had values up to fourfold, or 1.5 eV, apart.", "In 97 random steps of this kind, searched with one potential, a second search with twice the tries found a path more than 0.1 eV lower, or one with no barrier, in 16, where barriers averaged 0.9 eV. Three slower ones hadn't ended, and neither search can find a mechanism that wasn't among its routes.", "In our DFT code, a finer k-mesh moved barriers and reaction energies by under 0.01 eV on average (under 1%), and by 0.17 eV at most.", "Energies are electronic ones, extrapolated to no smearing, with no zero-point, thermal or entropy terms and no spin–orbit coupling. They hold for this slab and coverage, and the slab's size wasn't varied for this case."], "reacting_bonds": {"site_and_mechanism": "in place of an NH₂ bonded to one Si, with the acid's other oxygen binding", "bonds_to_form": ["H124–N112", "Si84–O123"], "bonds_to_break": ["O121–H124"], "bonds_free_to_break_or_stay": ["Si84–N112"]}, "outcome": "Two saddles were found on the path.", "values": [{"quantity": "barrier", "definition": "The energy of saddle 2 less that of the adsorbed complex. It's the path's largest rise from a minimum to a later saddle. The path itself starts 0.13 eV above the latter, and no barrier between those two was calculated.", "eV": {"r²SCAN+rVV10": 0.9, "CCSD(T) on a cluster": 0.94, "HSE06-D3(BJ)": 1.01, "rev-vdW-DF2": 1.02, "RPBE": 1.19, "ωB97M-V on a cluster": 0.92}, "agreement": "The slab's 3 methods with dispersion span 0.12 eV, or 13% of r²SCAN+rVV10's value.", "zero_point_term_to_add_eV": {"r²SCAN+rVV10": 0.02}}, {"quantity": "saddle's energy from the gas", "definition": "The energy of saddle 2 less that of the reactants apart. It's negative where the saddle lies below the gas's level.", "eV": {"r²SCAN+rVV10": 0.13, "CCSD(T) on a cluster": 0.2, "HSE06-D3(BJ)": 0.26, "rev-vdW-DF2": 0.31, "RPBE": 0.99, "ωB97M-V on a cluster": 0.19}, "agreement": "The slab's 3 methods with dispersion agree on the sign, and span 0.18 eV, or 138% of r²SCAN+rVV10's value. RPBE, without dispersion, has the same sign as r²SCAN+rVV10.", "zero_point_term_to_add_eV": {"r²SCAN+rVV10": 0.06}}, {"quantity": "reverse barrier", "definition": "The energy of saddle 2 less that of the path's end. It's the largest such rise on the way back from the path's end.", "eV": {"r²SCAN+rVV10": 0.66, "CCSD(T) on a cluster": 0.71, "HSE06-D3(BJ)": 0.7, "rev-vdW-DF2": 0.69, "RPBE": 0.94, "ωB97M-V on a cluster": 0.67}, "agreement": "The slab's 3 methods with dispersion span 0.04 eV, or 6% of r²SCAN+rVV10's value.", "zero_point_term_to_add_eV": {"r²SCAN+rVV10": 0.02}}, {"quantity": "adsorption energy", "definition": "The energy of the adsorbed complex less that of the reactants apart. It's negative where the gas binds, before it reacts. Only places near the reacting sites were searched.", "eV": {"r²SCAN+rVV10": -0.77, "CCSD(T) on a cluster": -0.74, "HSE06-D3(BJ)": -0.75, "rev-vdW-DF2": -0.71, "RPBE": -0.21, "ωB97M-V on a cluster": -0.73}, "agreement": "The slab's 3 methods with dispersion agree on the sign, and span 0.06 eV, or 8% of r²SCAN+rVV10's value. RPBE, without dispersion, has the same sign as r²SCAN+rVV10.", "zero_point_term_to_add_eV": {"r²SCAN+rVV10": 0.04}}, {"quantity": "reaction energy", "definition": "The energy of the products apart less that of the reactants apart. It's negative where the step releases energy. The surface after was relaxed from this path's end, and may not be in its lowest form.", "eV": {"r²SCAN+rVV10": -0.16, "CCSD(T) on a cluster": -0.16, "HSE06-D3(BJ)": -0.09, "rev-vdW-DF2": -0.06, "RPBE": 0.05, "ωB97M-V on a cluster": -0.12}, "agreement": "The slab's 3 methods with dispersion agree on the sign, and span 0.10 eV, or 62% of r²SCAN+rVV10's value. RPBE, without dispersion, has the opposite sign to r²SCAN+rVV10.", "zero_point_term_to_add_eV": {"r²SCAN+rVV10": -0.04}}, {"quantity": "reaction energy to the lowest product found", "definition": "The same equation's energy, to the lowest product of a separate search over sites and conformers, which a learned potential proposed and DFT relaxed. No path to that product was calculated. This case's series take this value. Its route or site, before it relaxed: in place of an NH₂ bonded to one Si, with the molecule's hydrogen going straight to the NH₂. In it Si84 is bonded to O79, O88, O60 and O121; O121 is bonded to C122 and Si84.", "eV": {"r²SCAN+rVV10": -0.37, "HSE06-D3(BJ)": -0.32, "rev-vdW-DF2": -0.3, "RPBE": -0.18}, "agreement": "The slab's 3 methods with dispersion agree on the sign, and span 0.07 eV, or 19% of r²SCAN+rVV10's value. RPBE, without dispersion, has the same sign as r²SCAN+rVV10."}, {"quantity": "reaction energy before anything leaves", "definition": "The energy of the path's end less that of the reactants apart.", "eV": {"r²SCAN+rVV10": -0.52, "CCSD(T) on a cluster": -0.51, "HSE06-D3(BJ)": -0.44, "rev-vdW-DF2": -0.38, "RPBE": 0.05, "ωB97M-V on a cluster": -0.48}, "agreement": "The slab's 3 methods with dispersion agree on the sign, and span 0.14 eV, or 27% of r²SCAN+rVV10's value. RPBE, without dispersion, has the opposite sign to r²SCAN+rVV10.", "zero_point_term_to_add_eV": {"r²SCAN+rVV10": 0.04}}, {"quantity": "desorption energy of what leaves", "definition": "The energy of the products apart less that of the path's end. It includes the surface's relaxation afterwards, and no barrier to it was searched for.", "eV": {"r²SCAN+rVV10": 0.36, "CCSD(T) on a cluster": 0.35, "HSE06-D3(BJ)": 0.35, "rev-vdW-DF2": 0.32, "RPBE": 0.0, "ωB97M-V on a cluster": 0.36}, "agreement": "The slab's 3 methods with dispersion agree on the sign, and span 0.04 eV, or 11% of r²SCAN+rVV10's value.", "zero_point_term_to_add_eV": {"r²SCAN+rVV10": -0.07}}], "rate_constants": {"about": "log₁₀ of rates in s⁻¹ over one saddle at one site, by harmonic transition-state theory. Each takes its method's energies, and r²SCAN+rVV10's quantum vibrations of the atoms that the zero-point terms cover, with those under 50 cm⁻¹ raised to that. The spread is that of the methods with dispersion. It isn't the whole error, since tunnelling, other paths, anharmonic motion and the other atoms' entropy are left out. None is given where a barrier is too low for the theory, or from a molecule that the method binds by under 3kT. They haven't been checked against measurements, and aren't rates of growth or etching.", "tables": [{"of": "From the gas over saddle 2. It's for a free site and an ideal gas at 1 Torr, and holds while adsorbed molecules mostly desorb again. None is given where they would mostly fill the site.", "rates": [{"celsius": 100, "log10_per_second": {"r²SCAN+rVV10": -1.9, "CCSD(T) on a cluster": -2.7, "HSE06-D3(BJ)": -3.6, "rev-vdW-DF2": -4.2, "RPBE": -13.4, "ωB97M-V on a cluster": -2.6}, "spread_in_decades": 2.3}, {"celsius": 200, "log10_per_second": {"r²SCAN+rVV10": -1.2, "CCSD(T) on a cluster": -1.9, "HSE06-D3(BJ)": -2.6, "rev-vdW-DF2": -3.1, "RPBE": -10.3, "ωB97M-V on a cluster": -1.8}, "spread_in_decades": 1.9}, {"celsius": 300, "log10_per_second": {"r²SCAN+rVV10": -0.8, "CCSD(T) on a cluster": -1.3, "HSE06-D3(BJ)": -1.9, "rev-vdW-DF2": -2.3, "RPBE": -8.2, "ωB97M-V on a cluster": -1.2}, "spread_in_decades": 1.5}, {"celsius": 400, "log10_per_second": {"r²SCAN+rVV10": -0.4, "CCSD(T) on a cluster": -0.9, "HSE06-D3(BJ)": -1.4, "rev-vdW-DF2": -1.7, "RPBE": -6.8, "ωB97M-V on a cluster": -0.8}, "spread_in_decades": 1.3}]}, {"of": "From the adsorbed complex over saddle 2. The molecule can desorb instead, so this doesn't rank gases by how readily they react.", "rates": [{"celsius": 100, "log10_per_second": {"r²SCAN+rVV10": -0.1, "CCSD(T) on a cluster": -0.5, "HSE06-D3(BJ)": -1.5, "rev-vdW-DF2": -1.7, "RPBE": -4.0, "ωB97M-V on a cluster": -0.3}, "spread_in_decades": 1.6}, {"celsius": 200, "log10_per_second": {"r²SCAN+rVV10": 2.6, "CCSD(T) on a cluster": 2.3, "HSE06-D3(BJ)": 1.5, "rev-vdW-DF2": 1.3, "RPBE": -0.5, "ωB97M-V on a cluster": 2.4}, "spread_in_decades": 1.3}, {"celsius": 300, "log10_per_second": {"r²SCAN+rVV10": 4.4, "CCSD(T) on a cluster": 4.1, "HSE06-D3(BJ)": 3.4, "rev-vdW-DF2": 3.3, "RPBE": 1.8, "ωB97M-V on a cluster": 4.2}, "spread_in_decades": 1.1}, {"celsius": 400, "log10_per_second": {"r²SCAN+rVV10": 5.6, "CCSD(T) on a cluster": 5.3, "HSE06-D3(BJ)": 4.8, "rev-vdW-DF2": 4.7, "RPBE": null, "ωB97M-V on a cluster": 5.4}, "spread_in_decades": 0.9}]}, {"of": "Backwards from the path's end over saddle 2. The molecule can desorb instead, so this doesn't rank gases by how readily they react.", "rates": [{"celsius": 100, "log10_per_second": {"r²SCAN+rVV10": 2.9, "CCSD(T) on a cluster": 2.2, "HSE06-D3(BJ)": 2.3, "rev-vdW-DF2": 2.5, "RPBE": null, "ωB97M-V on a cluster": 2.7}, "spread_in_decades": 0.7}, {"celsius": 200, "log10_per_second": {"r²SCAN+rVV10": 4.8, "CCSD(T) on a cluster": 4.3, "HSE06-D3(BJ)": 4.3, "rev-vdW-DF2": 4.5, "RPBE": null, "ωB97M-V on a cluster": 4.7}, "spread_in_decades": 0.5}, {"celsius": 300, "log10_per_second": {"r²SCAN+rVV10": 6.0, "CCSD(T) on a cluster": 5.6, "HSE06-D3(BJ)": 5.6, "rev-vdW-DF2": 5.8, "RPBE": null, "ωB97M-V on a cluster": 5.9}, "spread_in_decades": 0.4}, {"celsius": 400, "log10_per_second": {"r²SCAN+rVV10": 6.9, "CCSD(T) on a cluster": 6.5, "HSE06-D3(BJ)": 6.6, "rev-vdW-DF2": 6.7, "RPBE": null, "ωB97M-V on a cluster": 6.8}, "spread_in_decades": 0.4}]}]}, "notes": ["Where two minima follow each other on the path, the saddle between them wasn't located. They can differ in conformation or in bonding.", "HSE06-D3(BJ)'s exact exchange is on VASP's coarser grid (PRECFOCK = Fast). "], "states": {"about": "All of these are r²SCAN+rVV10's, unless a key names another method. An atom's number is its place in the cell, and a bonded neighbour is any atom within about 1.3 times the sum of the covalent radii, which at a saddle can be a mere contact. Energies count from the surface before the step, with any arriving gas far away. An imaginary wavenumber is from DFT's curvature along a direction that the optimiser's model gave, so its size is roughly a lower limit. Stiff vibrations are the harmonic ones above 1300 cm⁻¹, of the atoms around the reacting bonds alone. A slab's gap and edges are those of the whole thin slab at its k-points, surface states and underside included, so they aren't the material's own. Where a molecule has no bound empty level, its LUMO is a state of its box. The dipole is the whole cell's, and is positive where its positive end is on top. Bader's charges are from VASP's smooth valence density, in basins that critic2 found, and in tests lay up to 0.23 e from those of our DFT code (about 6% of Si's, and 10% of H's). ", "in_order": [{"state": "the surface before the step", "is": "a minimum", "lengths_Å": {"Si84–N112": 1.71}, "stiff_vibrations_per_cm": [1560, 3467, 3614], "bonded_neighbours_Å": {"Si84": "O79 1.62, O88 1.62, O60 1.63, N112 1.71", "N112": "H120 1.01, H116 1.02, Si84 1.71"}, "bader_charges_e": {"Si84": 3.21, "N112": -1.69}, "gap_eV": {"r²SCAN+rVV10": 5.43, "HSE06-D3(BJ)": 6.05}, "band_edges_from_the_vacuum_eV": {"r²SCAN+rVV10": {"highest_filled": -5.93, "lowest_empty": -0.5}, "HSE06-D3(BJ)": {"highest_filled": -6.7, "lowest_empty": -0.64}}, "dipole_e_Å": 1.29}, {"state": "the arriving gas", "is": "a molecule of CH₂O₂", "lengths_Å": {"O121–H124": 0.97}, "stiff_vibrations_per_cm": [1392, 1813, 3029, 3675], "bonded_neighbours_Å": {"O121": "H124 0.97, C122 1.34", "O123": "C122 1.20", "H124": "O121 0.97"}, "bader_charges_e": {"O121": -1.19, "O123": -1.2, "H124": 0.64}, "homo_lumo_gap_eV": {"r²SCAN+rVV10": 6.05, "HSE06-D3(BJ)": 7.46}}, {"state": "the adsorbed complex", "is": "a minimum off the path, the lowest that was found with the gas whole, which may lie at another site", "energy_eV": -0.77, "lengths_Å": {"O121–H124": 1.01, "H124–N110": 1.74, "O123–H105": 2.04}, "stiff_vibrations_per_cm": [1427, 1459, 1552, 1793, 2875, 2957, 3493, 3598], "bonded_neighbours_Å": {"H105": "N97 1.02", "N110": "H118 1.01, H114 1.02, Si82 1.73", "O121": "H124 1.01, C122 1.33", "O123": "C122 1.21", "H124": "O121 1.01"}, "bader_charges_e": {"H105": 0.5, "N110": -1.67, "O121": -1.24, "O123": -1.21, "H124": 0.66, "sum over the atoms from the gas": -0.06}, "gap_eV": {"r²SCAN+rVV10": 5.29, "HSE06-D3(BJ)": 6.01}, "dipole_e_Å": 0.77}, {"state": "the path's start", "is": "a minimum", "energy_eV": -0.64, "lengths_Å": {"H124–N112": 1.6, "Si84–O123": 4.05, "O121–H124": 1.05, "Si84–N112": 1.73}}, {"state": "saddle 1", "is": "a saddle", "energy_eV": -0.34, "lengths_Å": {"H124–N112": 1.09, "Si84–O123": 2.41, "O121–H124": 1.52, "Si84–N112": 1.8}, "angles_deg": {"O121–H124–N112": 163, "Si84–N112–H124": 109, "N112–Si84–O123": 76}, "bonded_neighbours_Å": {"Si84": "O79 1.61, O88 1.61, O60 1.66, N112 1.80", "N112": "H120 1.03, H116 1.03, H124 1.09, Si84 1.80", "O121": "C122 1.26", "O123": "C122 1.26", "H124": "N112 1.09"}, "bader_charges_e": {"Si84": 3.21, "N112": -1.62, "O121": -1.25, "O123": -1.26, "H124": 0.58}, "gap_eV": {"r²SCAN+rVV10": 4.93, "HSE06-D3(BJ)": 5.71}, "dipole_e_Å": 0.74}, {"state": "intermediate 1", "is": "a minimum", "energy_eV": -0.44, "lengths_Å": {"H124–N112": 1.04, "Si84–O123": 1.91, "O121–H124": 1.79, "Si84–N112": 1.86}}, {"state": "intermediate 2", "is": "a minimum", "energy_eV": -0.37, "lengths_Å": {"H124–N112": 1.02, "Si84–O123": 1.81, "O121–H124": 2.35, "Si84–N112": 1.94}}, {"state": "saddle 2", "is": "a saddle", "energy_eV": 0.13, "lengths_Å": {"H124–N112": 1.01, "Si84–O123": 1.7, "O121–H124": 2.61, "Si84–N112": 2.85}, "angles_deg": {"O121–H124–N112": 120, "Si84–N112–H124": 102, "N112–Si84–O123": 63}, "stiff_vibrations_per_cm": [1395, 1588, 1667, 1739, 2995, 3456, 3584, 3596], "bonded_neighbours_Å": {"Si84": "O60 1.61, O79 1.61, O88 1.62, O123 1.70", "N112": "H120 1.01, H116 1.01, H124 1.01", "O121": "C122 1.21", "O123": "C122 1.31, Si84 1.70", "H124": "N112 1.01"}, "bader_charges_e": {"Si84": 3.24, "N112": -1.26, "O121": -1.21, "O123": -1.38, "H124": 0.41}, "gap_eV": {"r²SCAN+rVV10": 4.83, "HSE06-D3(BJ)": 5.67}, "dipole_e_Å": 1.05}, {"state": "the path's end", "is": "a minimum", "energy_eV": -0.52, "lengths_Å": {"H124–N112": 1.01, "Si84–O123": 1.67, "O121–H124": 4.31, "Si84–N112": 4.57}, "stiff_vibrations_per_cm": [1406, 1651, 1683, 1739, 3092, 3376, 3480, 3546], "bonded_neighbours_Å": {"Si84": "O88 1.61, O79 1.61, O60 1.61, O123 1.67", "N112": "H124 1.01, H120 1.02, H116 1.02", "O121": "C122 1.21", "O123": "C122 1.33, Si84 1.67", "H124": "N112 1.01"}, "bader_charges_e": {"Si84": 3.24, "N112": -1.3, "O121": -1.22, "O123": -1.4, "H124": 0.4}, "gap_eV": {"r²SCAN+rVV10": 4.94, "HSE06-D3(BJ)": 5.75}, "dipole_e_Å": 0.96}, {"state": "the surface after the step", "is": "a minimum", "lengths_Å": {"Si84–O123": 1.67}, "stiff_vibrations_per_cm": [1402, 1750, 3010], "bonded_neighbours_Å": {"Si84": "O79 1.60, O88 1.60, O60 1.61, O123 1.67", "O121": "C122 1.21", "O123": "C122 1.32, Si84 1.67"}, "bader_charges_e": {"Si84": 3.24, "O121": -1.21, "O123": -1.39}, "gap_eV": {"r²SCAN+rVV10": 4.68, "HSE06-D3(BJ)": 5.84}, "band_edges_from_the_vacuum_eV": {"r²SCAN+rVV10": {"highest_filled": -5.77, "lowest_empty": -1.09}, "HSE06-D3(BJ)": {"highest_filled": -6.52, "lowest_empty": -0.68}}, "dipole_e_Å": 1.12}, {"state": "the leaving gas", "is": "a molecule of NH₃", "lengths_Å": {"H124–N112": 1.01}, "stiff_vibrations_per_cm": [1665, 1666, 3453, 3574, 3576], "bonded_neighbours_Å": {"N112": "H124 1.01, H116 1.01, H120 1.01", "H124": "N112 1.01"}, "bader_charges_e": {"N112": -1.24, "H124": 0.41}, "homo_lumo_gap_eV": {"r²SCAN+rVV10": 6.2, "HSE06-D3(BJ)": 6.75}}]}, "structures": {"about": "Positions in Å of the reacting groups and the atoms that hold them, with the vacuum along +z. The slab is periodic in its plane, so two bonded atoms may be printed a cell apart. The minima and saddles are r²SCAN+rVV10's.", "the path's start": "O60 -0.10 4.74 11.62; O79 -1.59 6.80 12.37; Si84 -0.32 5.89 12.75; O88 1.00 6.82 12.85; N112 -0.65 5.16 14.28; H116 -1.67 5.13 14.41; H120 -0.33 4.19 14.32; O121 0.06 6.66 16.34; C122 -0.98 7.40 16.64; O123 -2.06 7.37 16.09; H124 -0.19 6.05 15.52; H125 -0.77 8.07 17.49", "saddle 1": "O60 -0.13 4.76 11.68; O79 -1.62 6.75 12.37; Si84 -0.32 5.94 12.83; O88 1.09 6.72 12.83; N112 -0.69 4.86 14.23; H116 -1.72 4.93 14.37; H120 -0.49 3.86 14.06; O121 0.36 6.16 16.20; C122 -0.07 7.27 15.77; O123 -0.63 7.47 14.66; H124 -0.21 5.24 15.13; H125 0.05 8.15 16.44", "saddle 2": "O60 0.08 4.70 11.98; O79 -1.45 6.75 12.45; Si84 -0.12 5.98 12.94; O88 1.20 6.90 12.82; N112 -1.57 3.94 14.31; H116 -2.19 4.47 14.91; H120 -2.12 3.19 13.92; O121 1.47 4.68 15.14; C122 0.65 5.51 15.45; O123 -0.21 6.09 14.63; H124 -0.84 3.49 14.84; H125 0.51 5.86 16.48", "the path's end": "O60 -0.05 4.67 11.86; O79 -1.50 6.81 12.35; Si84 -0.22 5.96 12.81; O88 1.11 6.86 12.86; N112 -2.19 3.21 15.88; H116 -2.71 3.78 15.22; H120 -1.93 2.36 15.38; O121 0.98 4.11 15.01; C122 0.09 4.88 15.29; O123 -0.59 5.61 14.40; H124 -2.84 2.93 16.62; H125 -0.26 5.07 16.30"}, "run_times": ["search for the step's paths with the learned potential PET-MAD and D3(BJ) (125 atoms): 6,072 s on 16 vCPUs (AMD EPYC).", "first guesses at the step's saddles with the learned potential PET-MAD and D3(BJ) (125 atoms): 359 s on 16 vCPUs (AMD EPYC).", "searches for saddles and their ends with a learned potential, and not DFT, 3 runs (125 atoms): 30 to 212 s each on one shared H100.", "relaxations with a learned potential, and not DFT, 2 runs (121 to 125 atoms): 38 to 56 s each on one shared H100.", "checks of the proposed structures with the learned potential PET-MAD and D3(BJ), 2 runs (125 atoms): 52 to 276 s each on 8 vCPUs (Intel Xeon).", "search for the lowest product with the learned potential PET-MAD and D3(BJ) (125 atoms): 329 s on 16 vCPUs (AMD EPYC).", "single points of a molecule or a capped cluster in HSE06-D3(BJ), ωB97M-V, r²SCAN+rVV10, in a triple-zeta basis, in PySCF, 8 runs (4 to 15 atoms): 11 to 102 s each on 8 vCPUs (AMD EPYC, Intel Xeon).", "CCSD(T) of a molecule or a capped cluster in a triple-zeta basis, with MP2 in a quadruple-zeta one, in PySCF, 3 runs (4 to 10 atoms): 8 to 49 s each on 8 vCPUs (AMD EPYC, Intel Xeon).", "CCSD(T) of a molecule or a capped cluster in a triple-zeta basis, with MP2 in a quadruple-zeta one, in PySCF, 5 runs (11 to 15 atoms): 120 to 280 s each on 16 vCPUs (AMD EPYC, Intel Xeon)."]}